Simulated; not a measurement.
{"formula": "CeTeI", "space_group": "Pmmn", "property": "magnetic ground state among collinear orders", "method": {"name": "r²SCAN+rVV10", "program": "dft", "known_error": "On compounds of Ce, Yb and the actinides in our tests, it told rightly whether a magnet has a net moment or is an antiferromagnet in 29 of 41, and gave moments to 30 of 43 that have no magnetic order. Its competing phases and elements may have used any of our builds. Put on one zero, their energies agreed within 0.13 meV per atom in nine of ten, but about one magnetic run in fifty ended in another state."}, "notes": ["The moments are spins alone, and a site's is that within a sphere whose radius is about 0.4 of its atom's shortest bond.", "The values with spin–orbit coupling rest on a further run, with no atom moved and the spins started along c. All the others leave it out. A small change in Ce's spin doesn't show that the coupling matters little.", "r²SCAN leaves the 4f electron of trivalent Ce at the Fermi level, which can make an insulator a metal. A partly filled 4f shell has several states in r²SCAN, and a calculation can end in one that is up to 0.1 eV per atom above the lowest.", "The moment on Ce is the spin alone, without the orbital moment, which opposes the spin and is usually larger."], "caution": "Some of these results are doubtful; see the notes after them.", "values": {"magnetic_order": "antiferromagnetic", "kind_of_order_is_decided_in_this_method": false, "net_moment_μB_per_formula_unit": 0.0, "site_moments_μB": {"Ce": [1.04, -1.04]}, "with_spin_orbit": {"sizes_of_spin_moments_μB": {"Ce": 1.03}}, "without_it_on_the_same_k_points": {"sizes_of_spin_moments_μB": {"Ce": 1.04}}, "list_of_orders": [{"order": "the ground state's order (spins opposed in all of the Ce–Ce pairs at 4.55 Å, half at 4.68 Å, all at 6.28 Å and half at 7.30 Å)", "energy_meV_per_magnetic_atom": -180}, {"order": "spins opposed in none of the Ce–Ce pairs at 4.55 Å, half at 4.68 Å, all at 6.28 Å and half at 7.30 Å", "energy_meV_per_magnetic_atom": -58}, {"order": "spins opposed in all of the Ce–Ce pairs at 4.55 Å, half at 4.68 Å, none at 6.28 Å and half at 7.30 Å", "energy_meV_per_magnetic_atom": -51}, {"order": "spins opposed in none of the Ce–Ce pairs at 4.55 Å, all at 4.68 Å, none at 6.28 Å and none at 7.30 Å", "energy_meV_per_magnetic_atom": -12.3}, {"order": "parallel spins", "energy_meV_per_magnetic_atom": 0}]}, "structure": {"origin_choice": 2, "cell": {"a": 4.593, "b": 6.296, "c": 8.731}, "sites": [["Ce", "2a", 0.25, 0.25, 0.1484], ["Te", "2b", 0.25, 0.75, 0.1071], ["I", "2b", 0.25, 0.75, 0.6041]], "relaxed_in": "r²SCAN+rVV10", "starting_structure": "a calculated one from the Alexandria database"}, "ground_state": {"method": "r²SCAN+rVV10", "program": "dft", "energy_above_hull_meV_per_atom": 54}, "notes_on_the_results": {"notes": ["By their coarse meshes of k-points, the list's energies can be several meV off.", "The magnetic order is undecided, since the states that were compared may fill their orbitals differently. The values are for the one that ends lowest. Spins are opposed in all of the Ce–Ce pairs at 4.59 Å and in half at 4.68 Å. The spins form alternating (110) layers, 3.7 Å apart. The pairs that Te bridges at over 140° are Ce–Te–Ce at 6.30 Å (167°), all opposed.", "This is the lowest state found from 13 collinear starts. The list's distances and energies, per Ce, are from rougher runs with fewer k-points, on the structure relaxed from parallel spins. With the two compared states relaxed and with the full k-points, this state lies 186 meV per Ce below parallel spins. The list leaves out further states, from −10.4 up.", "In our runs on such 4f spins, the parallel order and the best opposed one mostly lie within a few meV, so a difference this large probably comes from another filling of the 4f orbitals. So the order is in doubt.", "Beside the open 4f shell of trivalent Ce, the gap in r²SCAN+rVV10 usually opens at the 4f levels, and one of this size was typically a third of HSE06's in our tests."]}}